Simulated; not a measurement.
{"formula": "WB2", "space_group": "R-3m", "property": "relaxed structure and formation energy", "method": {"name": "r²SCAN", "program": "our DFT code", "known_error": "On alloys and other crystals with few anions or none in our tests, it missed measured formation enthalpies by 0.05 eV per atom and volumes by 1.5% on average. Its competing phases and elements may have used any of our builds. Put on one zero, their energies agreed within 0.13 meV per atom in nine of ten, but about one magnetic run in fifty ended in another state."}, "notes": ["A learned potential took the relaxation's first steps, and DFT finished it. No distortion of lower symmetry was looked for, except any that an order of spins or orbitals brings, so the crystal may be unstable against one.", "The values with spin–orbit coupling rest on a further run, with no atom moved. All the others leave it out. In our tests on six compounds, our DFT code and VASP differed by 0.01 eV per atom on average in the coupling's effect on the formation energy.", "The hull is built from a list of measured and predicted phases of these elements, in the same method. Most of those were relaxed by a learned potential and then loosely by DFT, which in a few left the potential's cell as it was.", "In our tests the cohesive energies of 22 transition metals missed by 0.4 eV per atom on average, and a compound carries its elements' errors in proportion.", "The states at the Fermi level are averaged over about 0.1 eV.", "The formation energy is relative to bcc W and α-rhombohedral B."], "structure": {"cell": {"a": 2.928, "c": 11.561}, "sites": [["W", "3a", 0, 0, 0], ["B", "6c", 0, 0, 0.1945]], "relaxed_in": "r²SCAN", "before_relaxation": {"source": "a calculated one from the Alexandria database", "space_group": "R-3m", "cell": {"a": 2.939, "c": 11.625}, "sites": [["W", "3a", 0, 0, 0], ["B", "6c", 0, 0, 0.1944]]}}, "values": {"formation_energy_eV_per_atom": -0.349, "energy_above_hull_meV_per_atom": 18, "cohesive_energy_eV_per_atom": 7.13, "band_gap_eV": 0.0, "states_at_fermi_level_per_eV_per_atom": 0.11, "unenhanced_sommerfeld_coefficient_mJ_per_K2_per_mol_of_atoms": 0.25, "density_g_per_cm3": 11.92, "volume_Å3_per_atom": 9.54, "magnetic_order": "none", "formation_energy_with_spin_orbit_eV_per_atom": -0.339, "band_gap_with_spin_orbit_eV": 0.0, "states_at_fermi_level_with_spin_orbit_per_eV_per_atom": 0.1, "dimensions_of_bonding": 3, "is_polar": false, "nearest_neighbours_Å": {"B–B": 1.81, "W–B": 2.25}, "neighbours": {"W": "8 B (2 at 2.25 and 6 at 2.33 Å) and 6 W at 2.93 Å", "B": "3 B at 1.81 Å and 4 W (1 at 2.25 and 3 at 2.33 Å)"}, "lowest_mixture_of_other_formulas": [{"formula": "WB3", "space_group": "R-3m", "share_of_atoms": 0.667, "formation_energy_eV_per_atom": -0.312, "structure_is_by_analogy": true}, {"formula": "WB", "space_group": "I4_1/amd", "share_of_atoms": 0.333, "formation_energy_eV_per_atom": -0.379, "structure_is_from": "the Materials Project"}], "energy_above_that_mixture_meV_per_atom": -14}, "measured": ["Measured on WB2 (P63/mmc): band gap 0 eV (metallic, no gap).", "Measured on WB2 (hexagonal): density 12.75 g/cm³.", "Measured on B2W (P6/mmm): volume 8.03 Å³/atom (diffraction)."], "notes_on_the_results": {"notes": ["The crystal lies 18 meV per atom above another structure of this formula, one from our own calculations in space group P6_3/mmc. That structure has a formation energy of −0.367 eV per atom and 9.5 Å³ per atom, and is listed with 6 atoms in its primitive cell. On its own mesh of k-points, that structure's gap is zero in r²SCAN.", "Another structure of this formula, a measured one (COD 1510852) in space group P6_3/mmc, lies 15 meV per atom above the crystal.", "No lower state came from starting with parallel spins.", "Its electrons could fill whole bands, but these overlap the next by at least 1.65 eV."]}, "run_times": {"relaxation_and_ground_state": ["The learned potential PET-MAD, first guess at the structure, which DFT may not use (3 atoms): 12 s on 4 vCPUs (Intel Xeon).", "Our DFT code, r²SCAN single point, 4 runs (3 atoms): from 4 s (320 k-points, spin-polarised) to 5 s (1,323 k-points, spin-polarised, light settings) on 4 vCPUs (AMD EPYC), summing to 18 s.", "Our DFT code, r²SCAN relaxation (3 atoms, 1,600 k-points, 7 steps): 8 s on 4 vCPUs (AMD EPYC).", "Our DFT code, r²SCAN relaxation (3 atoms, 8,575 k-points, 5 steps): 10 s on 16 vCPUs (AMD EPYC).", "Our DFT code, r²SCAN single point with band energies (3 atoms, 1,568 k-points, bands at 804 k-points): 10 s on 4 vCPUs (AMD EPYC).", "Our DFT code, r²SCAN single point with density of states (3 atoms, 5,324 k-points): 12 s on 4 vCPUs (AMD EPYC).", "Our DFT code, r²SCAN+SOC single point with density of states (3 atoms, 5,324 k-points): 9 s on 16 vCPUs (AMD EPYC).", "Together these used 9.1 vCPU-minutes."]}}